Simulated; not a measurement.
{"formula": "Rh4Cu3Ge", "space_group": "I4/mmm", "property": "relaxed structure and formation energy", "method": {"name": "r²SCAN", "program": "dft", "known_error": "On alloys and other crystals with few anions or none in our tests, it missed measured formation enthalpies by 0.05 eV per atom and volumes by 1.5% on average. Its competing phases and elements may have used any of our builds. Put on one zero, their energies agreed within 0.13 meV per atom in nine of ten, but about one magnetic run in fifty ended in another state."}, "notes": ["A learned potential took the relaxation's first steps, and DFT finished it. No distortion of lower symmetry was looked for, except any that an order of spins or orbitals brings, so the crystal may be unstable against one.", "The hull is built from a list of measured and predicted phases of these elements, in the same method. Most of those were relaxed by a learned potential and then loosely by DFT, which in a few left the potential's cell as it was.", "In our tests the cohesive energies of 22 transition metals missed by 0.4 eV per atom on average, and a compound carries its elements' errors in proportion.", "The states at the Fermi level are averaged over about 0.1 eV.", "A label such as Cu1 counts that element's sites, in the structure's order.", "The formation energy is relative to fcc Rh, fcc Cu and diamond Ge.", "Our list of phases has no other structure of this formula, so none was compared.", "The calculation leaves out spin–orbit coupling, which is strong on Rh, and can change or remove the moments, and with them the order and any gap."], "caution": "Some of these results are doubtful; see the notes after them.", "values": {"formation_energy_eV_per_atom": -0.135, "energy_above_hull_meV_per_atom": 61, "cohesive_energy_eV_per_atom": 4.8, "band_gap_eV": 0.0, "states_at_fermi_level_per_eV_per_atom": 0.97, "unenhanced_sommerfeld_coefficient_mJ_per_K2_per_mol_of_atoms": 2.28, "density_g_per_cm3": 10.85, "volume_Å3_per_atom": 12.91, "magnetic_order": "ferromagnetic", "kind_of_order_is_decided_in_this_method": true, "net_moment_μB_per_formula_unit": 1.76, "dimensions_of_bonding": 3, "is_polar": false, "nearest_neighbours_Å": {"Rh–Cu": 2.54, "Rh–Ge": 2.54}, "neighbours": {"Rh": "6 Cu (2 at 2.54, 2 at 2.55 and 2 at 2.61 Å), 2 Ge at 2.54 Å and 6 Rh (1 at 2.89, 4 at 2.96 and 1 at 3.01 Å)", "Cu1": "8 Rh at 2.54 Å, 2 Cu at 2.90 Å and 4 Ge at 2.96 Å", "Cu2": "8 Rh (4 at 2.55 and 4 at 2.61 Å), 5 Cu (1 at 2.90 and 4 at 2.96 Å) and 1 Ge at 3.00 Å", "Ge": "8 Rh at 2.54 Å and 6 Cu (4 at 2.96 and 2 at 3.00 Å)"}, "lowest_mixture_of_other_formulas": [{"formula": "Rh2CuGe", "space_group": "Fm-3m", "share_of_atoms": 0.5, "formation_energy_eV_per_atom": -0.393, "structure_is_from": "the Materials Project"}, {"formula": "Cu", "share_of_atoms": 0.25}, {"formula": "Rh", "share_of_atoms": 0.25}], "energy_above_that_mixture_meV_per_atom": 61}, "structure": {"cell": {"a": 4.182, "c": 11.812}, "sites": [["Rh", "8g", 0, 0.5, 0.1224], ["Cu", "2a", 0, 0, 0], ["Cu", "4e", 0, 0, 0.2458], ["Ge", "2b", 0, 0, 0.5]], "relaxed_in": "r²SCAN", "before_relaxation": {"source": "a calculated one from the Alexandria database", "space_group": "I4/mmm", "cell": {"a": 4.232, "c": 11.969}, "sites": [["Rh", "8g", 0, 0.5, 0.1222], ["Cu", "2a", 0, 0, 0], ["Cu", "4e", 0, 0, 0.246], ["Ge", "2b", 0, 0, 0.5]]}}, "notes_on_the_results": {"notes": ["DFT often gives a metal weak moments that the real one lacks, so this one's may not be real."]}, "run_times": {"relaxation_and_ground_state": ["The learned potential PET-MAD, first guess at the structure, which DFT may not use (8 atoms): 12 s on 4 vCPUs (AMD EPYC).", "r²SCAN single point, 11 runs (8 atoms): from 11 s (512 k-points, light settings) to 70 s (512 k-points, spin-polarised, light settings) on 4 vCPUs (Intel Xeon), summing to 5.6 min.", "r²SCAN single point, 6 runs (16 atoms, 256 k-points, spin-polarised, light settings): 10 to 36 s each on 16 vCPUs, summing to 97 s.", "r²SCAN relaxation (8 atoms, 400 k-points, spin-polarised, 5 steps): 12 s on 16 vCPUs (AMD EPYC).", "r²SCAN single point with band energies (8 atoms, 864 k-points, bands at 187 k-points, spin-polarised): 39 s on 16 vCPUs (Intel Xeon).", "Together these used 63 vCPU-minutes."]}}